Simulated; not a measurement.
{"formula": "Tm2ZnS4", "space_group": "Pnma", "property": "elastic stiffness", "method": {"name": "r²SCAN, from the stresses under strains of about 1% with the atoms relaxed, at 0 K", "program": "our DFT code", "known_error": "In our tests of r²SCAN on semiconductors and insulators without moments, the bulk modulus was typically 6% from the measured one (167 crystals), and the shear modulus 4%, mostly too high (57)."}, "notes": ["The constants are the independent ones, in Voigt's notation, with x along a and y in the plane of a and b.", "The first three moduli are a polycrystal's, as Hill's means of Reuss's and Voigt's bounds, and they give the sound speeds and the Debye temperature. The hydrostatic bulk modulus is a single crystal's, in the limit of zero pressure. The minimum conductivity is Cahill's estimate of what vibrations alone would carry in the same solid fully disordered, at high temperature, and isn't the crystal's.", "An elastically stable crystal can still have unstable vibrations.", "With 4f held in the core, any softening from those electrons' order or their response to a strain is left out. In our tests on 19 such crystals of trivalent lanthanides, eight of them elements, the bulk modulus was typically 4% from the measured one.", "The remaining notes are on the crystal's structure and ground state.", "Tm is calculated as trivalent, with its 4f electrons held in the core, so their moment and levels are left out. Its PAW file is pslibrary's, regenerated with an added f projector that was set by agreement with VASP.", "Tm's empty 4f level may really lie below the conduction band, and narrow the gap.", "The gap in r²SCAN is usually too narrow, unless a real 4f level lies inside it."], "caution": "The crystal's structure or ground state is in some doubt; see the notes after the results.", "structure": {"cell": {"a": 13.311, "b": 7.748, "c": 6.253}, "sites": [["Tm", "4a", 0, 0, 0], ["Tm", "4c", 0.2345, 0.25, 0.4962], ["Zn", "4c", 0.4084, 0.25, 0.912], ["S", "4c", 0.0707, 0.25, 0.7442], ["S", "4c", 0.4099, 0.25, 0.2761], ["S", "8d", 0.1681, 0.5121, 0.2436]], "relaxed_in": "r²SCAN", "starting_structure": "a measured one from the Crystallography Open Database"}, "values": {"bulk_modulus_GPa": 74.8, "shear_modulus_GPa": 33.2, "young_modulus_GPa": 86.8, "poisson_ratio": 0.31, "elastically_stable": true, "elastic_constants_GPa": {"C11": 110, "C12": 52.2, "C13": 53.7, "C22": 117, "C23": 52.9, "C33": 132, "C44": 34.5, "C55": 34.1, "C66": 31.6}, "density_g_per_cm3": 5.47, "hydrostatic_bulk_modulus_GPa": 74.6, "bulk_modulus_bounds_GPa": [74.6, 75.1], "shear_modulus_bounds_GPa": [33.1, 33.3], "universal_anisotropy_index": 0.03, "bulk_over_shear_modulus": 2.25, "young_moduli_along_x_y_z_GPa": [78.0, 84.9, 97.1], "linear_compressibilities_along_x_y_z_per_TPa": [5.13, 4.61, 3.65], "longitudinal_sound_speed_km_per_s": 4.67, "transverse_sound_speed_km_per_s": 2.46, "mean_sound_speed_km_per_s": 2.75, "debye_temperature_K": 288, "minimum_lattice_thermal_conductivity_W_per_m_K": 0.66}, "measured": ["Measured: density 5.43 g/cm³ (olivine type, experimental density).", "Measured: density 5.42 g/cm³ (olivine type, calculated from X-ray cell)."], "ground_state": {"method": "r²SCAN", "program": "our DFT code", "energy_above_hull_meV_per_atom": 10, "magnetic_order_without_4f_moments": "none"}, "notes_on_the_results": {"notes": ["The remaining notes are on the crystal's structure and ground state.", "Learned potentials relaxed some other structures of this formula and put them higher, and DFT didn't calculate them, so one may still be lower."]}, "run_times": {"this_property": ["Our DFT code, r²SCAN relaxation in a fixed cell for the elastic constants, 7 runs (28 atoms, 36 k-points): from 18 s (4 steps) to 34 s (5 steps) on 16 vCPUs (AMD EPYC), summing to 3.3 min."]}}